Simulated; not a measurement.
{"formula": "HoCrO3", "space_group": "Pnma", "property": "magnetic ground state among collinear orders", "method": {"name": "r²SCAN+U (U = 1 eV on Cr)", "program": "our DFT code", "known_error": "On oxides and halides with a U in our tests, it told rightly whether a magnet has a net moment or is an antiferromagnet in 158 of 184, missed measured ordered moments by 0.3 μB on average, and gave an order to 10 of 11 that really have none. Its competing phases and elements may have used one too. Put on one zero, their energies agreed within 0.13 meV per atom in nine of ten, but about one magnetic run in fifty ended in another state."}, "notes": ["The moments are spins alone, and a site's is that within a sphere whose radius is about 0.4 of its atom's shortest bond.", "Ho is calculated as trivalent, with its 4f electrons held in the core, so their moment and levels are left out. Its PAW file is pslibrary's, regenerated with an added f projector that was set by agreement with VASP.", "In our tests on oxides, the gap in r²SCAN with a U missed measured ones by 0.5 eV on average, and was about as often too wide as too narrow."], "caution": "Some of these results are doubtful; see the notes after them.", "structure": {"cell": {"a": 5.524, "b": 7.515, "c": 5.211}, "sites": [["Ho", "4c", 0.0696, 0.25, 0.4807], ["Cr", "4a", 0, 0, 0], ["O", "4c", 0.462, 0.25, 0.6103], ["O", "8d", 0.1972, 0.556, 0.692]], "relaxed_in": "r²SCAN+U (U = 1 eV on Cr)", "starting_structure": "a calculated one from the Materials Project"}, "values": {"magnetic_order_without_4f_moments": "antiferromagnetic", "kind_of_order_is_decided_in_this_method": true, "net_moment_without_4f_moments_μB_per_formula_unit": 0.0, "site_moments_without_4f_moments_μB": {"Cr": [2.37, -2.37]}, "list_of_orders": [{"order": "the ground state's order (spins opposed in all of the Cr–Cr pairs at 3.76 Å, all at 3.80 Å and none at 5.21 Å)", "energy_meV_per_magnetic_atom": -22}, {"order": "spins opposed in half of the Cr–Cr pairs at 3.76 Å, all at 3.80 Å and none at 5.21 Å", "energy_meV_per_magnetic_atom": -19.4}, {"order": "spins opposed in none of the Cr–Cr pairs at 3.76 Å, all at 3.80 Å and none at 5.21 Å", "energy_meV_per_magnetic_atom": -17.2}, {"order": "spins opposed in all of the Cr–Cr pairs at 3.76 Å, half at 3.80 Å and all at 5.21 Å", "energy_meV_per_magnetic_atom": -14.3}, {"order": "parallel spins", "energy_meV_per_magnetic_atom": 0}]}, "measured": ["The measured magnetic order of its Cr atoms is antiferromagnetic, canted, at low temperature (quoted by Kotnana and Jammalamadaka, arXiv:1606.01698, 2016).", "A real order can be non-collinear, or repeat over a longer distance than any of the few arrangements that are calculated."], "ground_state": {"method": "r²SCAN+U", "program": "our DFT code", "energy_above_hull_meV_per_atom": 0}, "notes_on_the_results": {"notes": ["By their coarse meshes of k-points, the list's energies can be several meV off.", "Learned potentials relaxed some other structures of this formula and put them higher, and DFT didn't calculate them, so one may still be lower.", "Spins are opposed in all of the Cr–Cr pairs at 3.76 Å and in all at 3.80 Å. The spins form alternating (110) layers, 2.2 Å apart. The pairs that O bridges at over 140° are Cr–O–Cr at 3.76 Å (144°) and 3.80 Å (145°), all opposed.", "This is the lowest state found from 18 collinear starts. The list's distances and energies, per Cr, are from rougher runs with fewer k-points, on the structure relaxed from parallel spins. With the two compared states relaxed and with the full k-points, this state lies 23 meV per Cr below parallel spins. The list leaves out further states, from −14.2 up."]}}